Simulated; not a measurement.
{"formula": "CoSbS", "space_group": "Pbca", "property": "surface energy and band edges", "of": {"face": "(1 0 0)", "termination": "SbS, with Co at 0.65 Å beneath it as cut"}, "method": {"name": "r²SCAN on a slab, with HSE06 for the band edges that are marked so", "program": "dft", "known_error": "In our tests on ten faces, ionisation energies were on average 0.4 eV off in HSE06 and 0.8 in r²SCAN, and up to 1.1 and 1.7 too low (MgO), and seven faces' affinities 0.3 and 0.4 eV off on average, and up to 0.9 and 1.2; the surface energy is untested."}, "notes": ["The slab has no spin, so any moment that Co would take up at the face is left out.", "The band edges are the crystal's own, and leave out the face's states in the gap.", "The cut breaks 5.8 Co–S (2.31 Å) and 5.8 Co–Sb (2.51 Å) bonds per nm², for the two new faces together.", "The slab is bare and stoichiometric. A learned potential (PET-OMat) chose its cut and starting positions, from which r²SCAN relaxed it, with its middle held. A reconstruction may have been missed.", "The values leave out spin–orbit coupling."], "caution": "Some of these results are doubtful; see the notes after them.", "structure": {"cell": {"a": 5.822, "b": 5.947, "c": 11.643}, "sites": [["Co", "8c", 0.0138, 0.166, 0.1155], ["Sb", "8c", 0.1195, 0.0499, 0.3201], ["S", "8c", 0.1319, 0.6883, 0.5652]], "relaxed_in": "r²SCAN", "starting_structure": "a measured one from the Crystallography Open Database", "slab": {"atoms": 72, "thickness_A": 17.5, "surface_cell": {"a": 5.95, "b": 11.64, "gamma": 90.0}}}, "values": {"surface_energy_J_per_m2": 1.09, "ionisation_energy_eV": 5.04, "electron_affinity_eV": 4.4, "ionisation_energy_hse06_eV": 5.32, "electron_affinity_hse06_eV": 4.01, "gap_at_face_eV": 0.13, "filled_surface_states_above_valence_top_eV": 0.16, "empty_surface_states_below_conduction_bottom_eV": 0.35, "tensile_surface_stress_averaged_over_directions_N_per_m": -0.1, "outer_atoms_move_out_from_slab_middle_A": {"Sb": 0.01, "S": -0.09}}, "ground_state": {"method": "r²SCAN", "program": "dft", "energy_above_hull_meV_per_atom": 0, "magnetic_order": "none"}, "notes_on_the_results": {"notes": ["The band edges in HSE06 rest on its gap for the crystal, of 1.31 eV. If this gap lies between the filled and the empty d levels of Co, HSE06 may overstate it, since in pyrite it sets such levels over 1 eV farther apart than GW does (Zhang and Jiang, 2021, Front. Chem. 9, 747972).", "The remaining notes are on the crystal's structure and ground state.", "Without spin–orbit coupling, a narrow gap in r²SCAN of a compound of Sb, Te, Hg or Tl can be too wide as well as too narrow."]}, "run_times": {"this_property": ["The learned potential PET-OMat, first guess at the structure, which DFT may not use (24 atoms): 12 s on 4 vCPUs (AMD EPYC).", "The learned potential PET-OMat, screening and relaxations of candidate slabs, 4 runs: from 66 s (at most 128 atoms, 1 face) to 3.5 min (at most 128 atoms, 14 faces) on 16 vCPUs, summing to 8.3 min.", "r²SCAN relaxation in a fixed cell, 2 runs (24 atoms, 16 k-points, cell with vacuum): 37 s (5 steps) and 82 s (6 steps) on 4 vCPUs (Intel Xeon).", "r²SCAN single point, 5 runs (24 atoms): from 17 s (90 k-points) to 60 s (25 k-points, cell with vacuum) on 4 vCPUs, summing to 2.5 min.", "r²SCAN relaxation in a fixed cell, 6 runs (cell with vacuum): from 25 s (48 atoms, 16 k-points, 4 steps) to 91 s (72 atoms, 8 k-points, 6 steps) on 16 vCPUs (AMD EPYC), summing to 5.4 min.", "r²SCAN single point, 7 runs (cell with vacuum): from 14 s (48 atoms, 6 k-points) to 60 s (72 atoms, 15 k-points) on 16 vCPUs, summing to 3.7 min.", "r²SCAN single point, 3 runs (cell with vacuum): from 16 s (24 atoms, 9 k-points) to 54 s (48 atoms, 6 k-points) on 4 vCPUs (AMD EPYC), summing to 87 s.", "r²SCAN single point with band energies, 4 runs (cell with vacuum): from 50 s (48 atoms, 25 k-points, bands at 28 k-points) to 2.7 min (72 atoms, 15 k-points, bands at 18 k-points) on 16 vCPUs (AMD EPYC), summing to 6.2 min.", "r²SCAN single point with band energies (24 atoms, 75 k-points, bands at 1 k-point): 21 s on 4 vCPUs (AMD EPYC).", "HSE06 single point with band energies (24 atoms, 75 k-points, bands at 4 k-points): 62 s on 32 vCPUs (AMD EPYC).", "HSE06 single point, 4 runs (cell with vacuum): from 34 s (24 atoms, 9 k-points) to 2.5 min (48 atoms, 6 k-points) on 16 vCPUs (AMD EPYC), summing to 5.7 min.", "Together these used 8.8 vCPU-hours.", "These runs were for 4 cuts of its faces together."]}}